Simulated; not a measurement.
{"formula": "Na3AgO2", "space_group": "Ibam", "property": "point defect", "of": {"defect": "O vacancy"}, "method": {"name": "DD-RSH-CAM supercell at one k-point, with the atoms held where r²SCAN left them after a search in PBEsol, and corrected for its size", "program": "VASP 6.6.1, with our DFT code for the band gap and the permittivities, and pydefect 0.10.1 for the correction", "known_error": "Seven anion vacancies' levels were 0.2 eV from measured ones on average."}, "notes": ["Charges from +2 to 0 were calculated, in a supercell of 60 atoms whose images lie 10.2 Å apart. There, at one mean-value k-point, away from Γ, VASP relaxed six defect structures with PBEsol, and then, with r²SCAN, the best at each charge that the defect held. A relaxation stops, often at its first step in the second functional, once it is predicted to gain under 4 meV more in the first or 8 meV in the second, and that gain is counted. One that runs out of steps may have up to 50 meV left. The size correction (after Kumagai and Oba) uses a static permittivity of 6.8 to 7.1 by axis.", "In our tests on nine oxides of Zn, Cd or main-group metals, DD-RSH-CAM's gap was always wider than the measured one, by 0.7 eV on average. So this gap may be too wide, and levels may lie nearer one edge or both than is given.", "The remaining notes are on the crystal's structure and ground state.", "r²SCAN puts Cu's and Ag's filled d levels too high, so such a compound's gap is typically 0.8 to 1.5 eV too narrow, and can close."], "caution": "Some of these results are doubtful; see the notes after them.", "values": {"host_band_gap_eV": 3.58, "stable_charges": [2, 1, 0], "further_charges_may_be_stable": true, "transition_levels": [{"charges": "+2/+1", "above_valence_band_eV": 0.54, "below_conduction_band_eV": 3.04}, {"charges": "+1/0", "above_valence_band_eV": 1.71, "below_conduction_band_eV": 1.87}]}, "structure": {"cell": {"a": 5.432, "b": 10.843, "c": 5.882}, "sites": [["Na", "4a", 0, 0, 0.25], ["Na", "8g", 0, 0.2604, 0.25], ["Ag", "4d", 0.5, 0, 0], ["O", "8j", 0.2258, 0.1353, 0]], "relaxed_in": "r²SCAN", "starting_structure": "a measured one from the Crystallography Open Database"}, "ground_state": {"method": "r²SCAN", "program": "our DFT code", "energy_above_hull_meV_per_atom": 0, "magnetic_order": "none"}, "notes_on_the_results": {"notes": ["VASP then ran DD-RSH-CAM on three of the defect's structures and on the perfect cell, with the atoms held. Those are the states that were stable in r²SCAN or might become so, and the hybrid hasn't tested any other charge. The valence-band top is the perfect cell's highest level, moved by r²SCAN's step from its k-point to the true top, and the gap of 3.6 eV is DD-RSH-CAM's by our DFT code. DD-RSH-CAM's share of exact exchange falls from 100% at short range to 27% at long range, which is the inverse of the crystal's electronic permittivity, and is half way between at 0.4 Å.", "As the Fermi level rises through the gap, the defect's charge goes from +2 to +1, then 0. (+2/+1) lies 0.54 eV above the valence-band top and 3.04 eV below the conduction-band bottom. (+1/0) lies 1.71 eV above the valence-band top and 1.87 eV below the conduction-band bottom. No negative state was found to be stable in the gap.", "Counting from the valence-band top, the study from r²SCAN's energies, in HSE06's gap of 2.3 eV, has (+1/0) at 0.84 eV. That puts (+1/0) 1.43 eV below HSE06's conduction-band bottom.", "At a charge of +2, its nearest Ag (at first 2.09 Å away) moves about 0.05 Å outwards, and its 6 nearest Na (at first 2.35 to 2.41 Å away) move about 0.3 Å outwards. At a charge of +1, with one unpaired electron and 36% of the atoms' spin on one Ag and one O, its nearest Ag (at first 2.09 Å away) moves about 0.1 Å inwards, and its 6 nearest Na (at first 2.35 to 2.41 Å away) move about 0.2 Å outwards. At a charge of 0, its nearest Ag (at first 2.09 Å away) moves about 0.25 Å inwards, and its 6 nearest Na (at first 2.35 to 2.41 Å away) move about 0.15 Å outwards.", "No run was made at a negative charge, since the search stops where PBEsol shows no level of the defect's own for more electrons, so such a state isn't ruled out.", "The remaining notes are on the crystal's structure and ground state.", "Learned potentials relaxed some other structures of this formula and put them higher, and DFT didn't calculate them, so one may still be lower."]}, "run_times": {"this_property": ["Our DFT code, r²SCAN DFPT permittivity and Born charges with their ground state (12 atoms, 96 k-points, further k-points of its own for the field's response): 19 s on 16 vCPUs (AMD EPYC).", "Our DFT code, RPA@r²SCAN dielectric matrix at one q-point with its ground state (12 atoms, 4 k-points, 723 empty bands, 150 eV screening cutoff): 21 s on 16 vCPUs (Intel Xeon).", "Our DFT code, DD-RSH-CAM single point (12 atoms, 75 k-points): 47 s on 16 vCPUs (AMD EPYC).", "Our DFT code, DD-RSH-CAM's screened stand-in single point with band energies (12 atoms, 75 k-points, bands at 1 k-point): 51 s on 16 vCPUs (AMD EPYC).", "Our DFT code, r²SCAN single point (12 atoms, 72 k-points): 8 s on 4 vCPUs (AMD EPYC).", "Our DFT code, HSE06 single point with band energies (12 atoms, 75 k-points, bands at 1 k-point): 37 s on 16 vCPUs (AMD EPYC).", "Our DFT code, r²SCAN single point with band energies (12 atoms, 135 k-points, bands at 4 k-points): 12 s on 4 vCPUs (AMD EPYC).", "Our DFT code, r²SCAN DFPT Γ-point phonons, permittivity and Born charges with their ground state (12 atoms, 96 k-points, further k-points of its own for the field's response): 38 s on 16 vCPUs (AMD EPYC).", "pydefect, finite-size charge corrections, 8 runs: 2 s each on 4 vCPUs, summing to 16 s.", "Its runs, timed or not, include those on the perfect crystal, and the semilocal search for the defect's structures."]}}